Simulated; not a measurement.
{"formula": "Y2CoNi2", "space_group": "Immm", "property": "relaxed structure and formation energy", "method": {"name": "r²SCAN", "program": "dft", "known_error": "On magnetic metals in our tests, it missed measured formation enthalpies by 0.08 eV per atom and volumes by 2% on average. Its competing phases and elements may have used any of our builds. Put on one zero, their energies agreed within 0.13 meV per atom in nine of ten, but about one magnetic run in fifty ended in another state."}, "notes": ["A learned potential took the relaxation's first steps, and DFT finished it. No distortion of lower symmetry was looked for, except any that an order of spins or orbitals brings, so the crystal may be unstable against one.", "The hull is built from a list of measured and predicted phases of these elements, in the same method. Most of those were relaxed by a learned potential and then loosely by DFT, which in a few left the potential's cell as it was.", "In our tests the cohesive energies of 22 transition metals missed by 0.4 eV per atom on average, and a compound carries its elements' errors in proportion.", "The states at the Fermi level are averaged over about 0.1 eV.", "The formation energy is relative to hcp Y (ferromagnetic in r²SCAN, unlike the real metal; the moments lower that metal by about 40 meV per Y atom), ferromagnetic fcc Co (lower in r²SCAN than its usual form) and ferromagnetic fcc Ni.", "Our list of phases has no other structure of this formula, so none was compared.", "r²SCAN puts the magnetic metals Cr, Fe and Co too low in energy beside many of their compounds, so one that has been made can seem unstable, most of all where that element is among its competing phases. In our tests, the formation energies of CoSb, Co₂P, Zr₂Co, HfCo₂, FeGe, FeSi and Cr₃Si lay about 0.1 to 0.2 eV per atom above measured ones, but those of Pt's alloys with Cr or Fe (CrPt₃, FePt, FePt₃ and Fe₃Pt) lay about as far below.", "r²SCAN can give a metal moments that are too large, or that the real one lacks, and can choose the wrong order."], "structure": {"cell": {"a": 4.103, "b": 5.092, "c": 8.523}, "sites": [["Y", "4i", 0, 0, 0.3072], ["Co", "2b", 0, 0.5, 0.5], ["Ni", "4g", 0, 0.2465, 0]], "relaxed_in": "r²SCAN", "before_relaxation": {"source": "a calculated one from the Alexandria database", "space_group": "Immm", "cell": {"a": 4.173, "b": 5.002, "c": 8.428}, "sites": [["Y", "4i", 0, 0, 0.3052], ["Co", "2b", 0, 0.5, 0.5], ["Ni", "4g", 0, 0.2493, 0]]}}, "values": {"formation_energy_eV_per_atom": -0.264, "energy_above_hull_meV_per_atom": 46, "cohesive_energy_eV_per_atom": 4.72, "band_gap_eV": 0.0, "states_at_fermi_level_per_eV_per_atom": 0.64, "unenhanced_sommerfeld_coefficient_mJ_per_K2_per_mol_of_atoms": 1.52, "density_g_per_cm3": 6.6, "volume_Å3_per_atom": 17.81, "magnetic_order": "antiferromagnetic", "kind_of_order_is_decided_in_this_method": true, "net_moment_μB_per_formula_unit": 0.0, "dimensions_of_bonding": 3, "is_polar": false, "nearest_neighbours_Å": {"Co–Ni": 2.4, "Y–Ni": 2.9}, "neighbours": {"Y": "6 Ni (2 at 2.90 and 4 at 2.93 Å), 4 Co (2 at 3.03 and 2 at 3.33 Å) and 5 Y (1 at 3.29 and 4 at 3.41 Å)", "Co": "4 Ni at 2.40 Å and 8 Y (4 at 3.03 and 4 at 3.33 Å) [icosahedron]", "Ni": "2 Co at 2.40 Å, 2 Ni at 2.51 and 2.58 Å and 6 Y (2 at 2.90 and 4 at 2.93 Å)"}, "lowest_mixture_of_other_formulas": [{"formula": "YNi", "space_group": "Pnma", "share_of_atoms": 0.518, "formation_energy_eV_per_atom": -0.374, "structure_is_from": "the Materials Project"}, {"formula": "Y3Co8", "space_group": "Im-3m", "share_of_atoms": 0.275, "formation_energy_eV_per_atom": -0.14, "structure_is_by_analogy": true}, {"formula": "Y15Ni32", "space_group": "F-43m", "share_of_atoms": 0.207, "formation_energy_eV_per_atom": -0.371, "structure_is_from": "the Materials Project"}], "energy_above_that_mixture_meV_per_atom": 46}, "run_times": {"relaxation_and_ground_state": ["The learned potential PET-OMat, first guess at the structure, which DFT may not use (5 atoms): 9 s on 4 vCPUs (AMD EPYC).", "r²SCAN single point, 7 runs: from 10 s (5 atoms, 120 k-points, spin-polarised) to 36 s (5 atoms, 960 k-points, spin-polarised) on 4 vCPUs (AMD EPYC), summing to 2.5 min.", "r²SCAN single point, 6 runs (spin-polarised): from 10 s (10 atoms, 288 k-points, light settings) to 32 s (20 atoms, 160 k-points, light settings) on 16 vCPUs (AMD EPYC), summing to 1.9 min.", "r²SCAN relaxation, 3 runs (spin-polarised): from 14 s (10 atoms, 210 k-points, 5 steps) to 32 s (5 atoms, 960 k-points, 4 steps) on 16 vCPUs (AMD EPYC), summing to 63 s.", "r²SCAN single point with band energies (10 atoms, 480 k-points, bands at 240 k-points, spin-polarised): 25 s on 16 vCPUs (AMD EPYC).", "Together these used 64 vCPU-minutes."]}}